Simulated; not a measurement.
{"formula": "Cs2TiBr4F2", "space_group": "C2/m", "property": "relaxed structure and formation energy", "method": {"name": "r²SCAN+rVV10", "program": "dft"}, "notes": ["A learned potential took the relaxation's first steps, and DFT finished it. No distortion of lower symmetry was looked for, except any that an order of spins or orbitals brings, so the crystal may be unstable against one.", "The hull is built from a list of measured and predicted phases of these elements, in the same method. Most of those were relaxed by a learned potential and then loosely by DFT, which in a few left the potential's cell as it was.", "In our tests the cohesive energies of 22 transition metals missed by 0.4 eV per atom on average, and a compound carries its elements' errors in proportion.", "The formation energy is relative to bcc Cs, ω-Ti (lower in r²SCAN+rVV10 than its usual form), solid Br₂ and F₂ molecules.", "Our list of phases has no other structure of this formula, so none was compared.", "The gap of a halide in r²SCAN+rVV10 is typically 25 to 35% too narrow, by our tests."], "values": {"formation_energy_eV_per_atom": -2.337, "energy_above_hull_meV_per_atom": 42, "cohesive_energy_eV_per_atom": 3.91, "band_gap_eV": 1.91, "gap_is_direct": false, "least_direct_gap_eV": 1.96, "density_g_per_cm3": 4.24, "volume_Å3_per_atom": 29.23, "magnetic_order": "none", "dimensions_of_bonding": 3, "is_polar": false, "nearest_neighbours_Å": {"Ti–F": 1.83, "Ti–Br": 2.54, "Cs–F": 3.07}, "neighbours": {"Cs": "3 F (1 at 3.07 and 2 at 3.80 Å) and 8 Br at 3.63 to 3.71 Å", "Ti": "2 F at 1.83 Å (180° apart) and 4 Br at 2.54 Å [TiF₂Br₄ octahedron]", "Br": "1 Ti at 2.54 Å and 4 Cs at 3.63 to 3.71 Å", "F": "1 Ti at 1.83 Å and 3 Cs (1 at 3.07 and 2 at 3.80 Å)"}, "lowest_mixture_of_other_formulas": [{"formula": "Cs2TiBr6", "space_group": "Fm-3m", "share_of_atoms": 0.6, "formation_energy_eV_per_atom": -1.765, "structure_is_by_analogy": true}, {"formula": "CsTiF5", "space_group": "Pmc2_1", "share_of_atoms": 0.311, "formation_energy_eV_per_atom": -3.651, "structure_is_by_analogy": true}, {"formula": "CsBr", "space_group": "Pm-3m", "share_of_atoms": 0.089, "formation_energy_eV_per_atom": -2.06, "structure_is_from": "the Materials Project"}], "energy_above_that_mixture_meV_per_atom": 42}, "structure": {"cell": {"a": 12.077, "b": 7.463, "c": 6, "beta": 103.34}, "sites": [["Cs", "4i", 0.327, 0, 0.6588], ["Ti", "2a", 0, 0, 0], ["Br", "8j", 0.0938, 0.2414, 0.8095], ["F", "4i", 0.1237, 0, 0.244]], "relaxed_in": "r²SCAN+rVV10", "before_relaxation": {"source": "a calculated one from the Alexandria database", "space_group": "C2/m", "cell": {"a": 12.429, "b": 7.744, "c": 6.24, "beta": 103.4}, "sites": [["Cs", "4i", 0.3259, 0, 0.6689], ["Ti", "2a", 0, 0, 0], ["Br", "8j", 0.0905, 0.2359, 0.8136], ["F", "4i", 0.1223, 0, 0.2361]]}}, "notes_on_the_results": {"notes": ["No moments survive from a start with parallel spins.", "The band gap is indirect, from a point near k = (0, 0, 0.28) to the zone-boundary point k = (1, 0, −0.5). The least direct gap lies at a point near k = (0, 0, 0.28). Here k is in the reciprocal axes of the conventional cell."], "on_the_method": {"known_error": "On compounds with a large volume per atom in our tests, it missed measured formation enthalpies by 0.06 eV per atom and volumes by 1.7% on average. Its competing phases and elements may have used any of our builds. Put on one zero, their energies agreed within 0.13 meV per atom in nine of ten, but about one magnetic run in fifty ended in another state."}}, "run_times": {"relaxation_and_ground_state": ["The learned potential PET-MAD, first guess at the structure, which DFT may not use (9 atoms): 11 s on 4 vCPUs (Intel Xeon).", "r²SCAN+rVV10 single point, 2 runs (9 atoms): 11 s (36 k-points, spin-polarised) and 11 s (150 k-points) on 4 vCPUs (AMD EPYC).", "r²SCAN+rVV10 relaxation (9 atoms, 36 k-points, 5 steps): 10 s on 16 vCPUs (Intel Xeon).", "r²SCAN+rVV10 single point with band energies (9 atoms, 36 k-points, bands at 84 k-points): 6 s on 16 vCPUs (Intel Xeon).", "r²SCAN+rVV10 single point with band energies (9 atoms, 36 k-points, bands at 17 k-points): 11 s on 4 vCPUs (Intel Xeon).", "Together these used 7.2 vCPU-minutes."]}}